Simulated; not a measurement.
{"material": "amorphous SiO₂/largely crystalline HfO₂ with an oxide layer of 50% Sn and 50% Te", "family": "dipole layers between amorphous silica and largely crystalline hafnia", "design": {"dopant": "Sn", "codopant": "Te", "share": 50}, "added_cations_1e14_per_cm2": {"Sn": 3.63, "Te": 3.63}, "method": "Learned potentials made this structure. NEP89 quenched the two films, and PET-MAD relaxed them, and then, with every mass set to 25 u, melted the middle of the stack at 5000 K, held it at 3200 K for 4.5 ps, cooled it to 1400 K in 9 ps and then to 100 K, and relaxed it. r²SCAN at 500 eV (PAW, Γ point, dipole correction) then relaxed it for up to 12 steps, towards 0.12 eV/Å. Atoms tagged 0 stayed where the potentials put them, and those tagged 2 moved as one body. The undoped stacks' and crystalline oxides' values were calculated beforehand in the DFT code, with the same PAW files. A threshold shift is the vacuum step of a blank, which is the same stack with a layer of HfO₂, less this stack's.", "check_against_measurements": "This method missed its check: for six elements, differences between mean shifts were 0.32 V off, where 0.25 was allowed and predicting no change gives 0.44. That supports a large change's direction, and not its size. The other quantities are unchecked. No measured shift was compared for Sn. No measured shift was compared for Te.", "limits": "There is no silicon channel, gate metal or fixed charge, and the layer was put at the interface by hand. The potentials have no explicit long-range electrostatics. PET-MAD's energies favour large dipoles more than r²SCAN's do, so it probably exaggerates differences between layers. The slab's free faces can set its gap. The melt's height is fixed by an assumed volume for each oxide, which the added thickness mostly repeats.", "note": "This is one small glass. Its step scatters from glass to glass by 0.6 to 1.2 V, depending on the layer, so only the mean of many is a prediction. A state's shares are as the DFT code divides it among the atoms, and another division would give other shares.", "zero_of_the_shifts": "The blank only adds HfO₂ to HfO₂, which should shift nothing, yet its vacuum step lies 0.26 ± 0.05 V from that of the stack with no layer, for an unknown cause. So the zero of these shifts is unsure by about that much, and those from the blank were mostly more negative than the measured ones.", "threshold_shift_of_all_cells_V": {"mean": -0.39, "standard_error": 0.078, "cells": 126, "mean_from_the_stack_with_no_layer": -0.134}, "left_out_of_the_mean_because": "the gap was under 0.2 eV", "r2SCAN": {"vacuum_step_hafnia_less_silica_eV": -1.176, "slab_gap_eV": 0.01, "highest_filled_state_shares": {"O": 0.96, "Si": 0.01, "Hf": 0.02, "Sn": 0.01, "Te": 0.0}, "lowest_empty_state_shares": {"O": 0.96, "Si": 0.0, "Hf": 0.04, "Sn": 0.0, "Te": 0.0}, "threshold_shift_V": -0.682, "largest_force_left_eV_per_angstrom": 0.119, "dopants": {"Sn": {"effective_coordination_number": 4.41, "oxygen_bond_angstrom": 2.032, "share_of_its_oxygens_on_Si": 0.44, "share_of_its_oxygens_on_Hf": 0.5}, "Te": {"effective_coordination_number": 3.04, "oxygen_bond_angstrom": 1.903, "share_of_its_oxygens_on_Si": 0.25, "share_of_its_oxygens_on_Hf": 0.58}}, "Si_O_Si_bridges": 43, "oxygens_on_one_Si": 11, "O_O_bonds": 0}, "structure_from_the_learned_potentials": {"cell_angstrom": [10.5, 10.5, 30.0], "elements": "O O Si O Si O O O O O Si Si O O O O O O O Si O O Si O O O O O Si O O O O Si O Si O Si O O Si O O O Si O O O Si O Si Si Si Si Si O O O O O O O O O Si Si Si Si O Si O Si Hf O O O Hf Hf O O O O O O Hf Hf O O O O O O O O O O O O O O O Hf Hf O O Hf Hf O O Hf Hf O O O Hf O O Hf Hf Hf O Hf O O O O O Hf O O Hf Hf O Hf O O O O Hf Hf O O Hf Hf O O Sn O O Sn O O Sn Te O O Te O Sn O O O Te O O O O Te", "tags": "000100110111100000111011001101010000010101100100101111111100111110000000112212212121222121111221222222112111122221221122112121122211211112121112111111111111111111111111", "positions_angstrom": [[3.497, 2.172, 6.432], [4.709, 10.22, 8.759], [0.591, 2.062, 8.794], [7.37, 2.482, 9.528], [2.102, 1.363, 6.442], [1.678, 7.81, 5.334], [0.844, 2.343, 10.359], [4.473, 4.414, 12.943], [9.574, 1.588, 8.45], [8.873, 0.582, 10.664], [7.109, 4.04, 9.836], [1.735, 6.292, 14.257], [5.932, 4.018, 10.938], [1.025, 2.388, 5.777], [9.637, 4.157, 6.525], [4.038, 8.484, 5.986], [7.383, 0.137, 8.401], [5.687, 0.768, 6.592], [4.782, 8.339, 10.72], [5.122, 5.209, 11.676], [10.265, 6.596, 10.827], [10.448, 8.305, 9.067], [4.529, 0.992, 9.771], [8.483, 4.662, 10.36], [1.365, 6.654, 7.715], [8.922, 6.267, 8.146], [3.029, 7.228, 14.201], [2.308, 7.756, 9.985], [2.509, 8.99, 6.092], [9.328, 6.756, 16.305], [2.26, 10.498, 5.567], [3.008, 1.007, 10.371], [4.19, 7.248, 8.363], [8.236, 1.189, 9.269], [9.948, 6.637, 5.799], [6.011, 10.142, 7.733], [7.526, 5.428, 6.105], [3.872, 7.304, 9.964], [5.747, 3.474, 6.507], [8.554, 6.913, 12.677], [4.978, 2.168, 7.046], [0.546, 7.008, 13.404], [1.258, 5.766, 15.716], [4.911, 2.234, 8.69], [9.001, 5.64, 6.654], [7.056, 9.027, 12.035], [5.216, 6.1, 6.467], [1.629, 1.094, 7.991], [3.088, 3.731, 13.47], [0.963, 3.523, 8.154], [7.339, 7.484, 11.716], [9.354, 7.116, 9.484], [3.762, 8.692, 14.534], [1.889, 1.582, 11.376], [10.033, 7.427, 12.262], [4.002, 5.832, 10.671], [7.94, 7.514, 10.167], [2.554, 2.564, 12.457], [6.573, 4.87, 8.56], [2.074, 9.091, 7.645], [3.383, 9.725, 13.15], [5.436, 0.758, 11.094], [0.822, 0.572, 12.063], [5.359, 8.72, 14.081], [9.752, 0.087, 11.943], [6.244, 4.941, 6.953], [4.938, 7.596, 6.995], [1.471, 7.997, 8.64], [6.199, 8.6, 7.267], [1.042, 6.544, 6.116], [1.518, 5.007, 5.832], [0.704, 3.779, 6.552], [9.56, 8.502, 17.127], [2.452, 2.8, 18.394], [6.38, 6.679, 22.851], [9.88, 4.156, 22.661], [4.612, 6.607, 19.38], [8.13, 5.564, 23.143], [8.125, 9.443, 24.597], [5.873, 5.159, 18.828], [6.38, 4.155, 22.659], [8.182, 4.768, 20.887], [2.879, 6.678, 22.852], [0.748, 3.311, 16.346], [4.629, 5.565, 23.143], [1.128, 0.316, 23.129], [8.132, 7.004, 24.663], [9.763, 7.651, 19.014], [9.878, 1.436, 22.843], [4.658, 10.469, 21.065], [8.006, 8.155, 20.875], [1.032, 0.149, 21.004], [4.599, 5.359, 21.05], [4.627, 9.444, 24.6], [4.629, 7.003, 24.666], [1.074, 5.416, 20.969], [6.376, 9.407, 22.647], [4.627, 4.19, 24.612], [9.879, 6.681, 22.841], [4.627, 1.748, 24.657], [9.88, 9.41, 22.645], [6.38, 8.153, 24.233], [9.957, 4.993, 16.678], [10.138, 9.681, 15.479], [2.879, 9.405, 22.646], [1.216, 6.914, 19.088], [10.054, 4.146, 20.447], [6.68, 10.344, 18.91], [9.859, 10.29, 18.844], [1.128, 5.564, 23.142], [9.88, 8.152, 24.228], [1.13, 4.19, 24.614], [1.128, 1.748, 24.659], [1.396, 0.62, 17.062], [2.879, 8.153, 24.234], [2.878, 1.431, 22.841], [8.209, 0.227, 20.986], [6.22, 4.038, 20.386], [9.879, 2.897, 24.241], [6.379, 2.897, 24.239], [4.568, 2.89, 20.456], [2.84, 9.478, 17.367], [8.128, 4.19, 24.615], [2.376, 9.579, 15.303], [2.877, 4.154, 22.658], [2.866, 5.482, 19.0], [4.646, 7.948, 20.921], [4.627, 0.315, 23.127], [1.124, 7.003, 24.663], [6.378, 1.431, 22.845], [9.75, 9.038, 20.556], [2.956, 3.958, 20.445], [8.129, 1.748, 24.661], [3.026, 9.295, 20.619], [1.185, 8.126, 20.668], [6.761, 2.007, 14.881], [2.669, 0.052, 19.098], [1.128, 9.443, 24.599], [1.054, 1.286, 19.296], [8.129, 0.318, 23.128], [8.056, 1.357, 17.07], [1.999, 4.915, 13.414], [6.328, 9.149, 20.525], [2.879, 2.897, 24.237], [3.116, 8.029, 18.896], [3.203, 3.078, 14.969], [5.14, 9.551, 12.237], [4.21, 8.336, 16.213], [9.956, 9.001, 11.985], [5.942, 9.352, 17.162], [1.29, 2.825, 20.649], [8.217, 4.047, 16.546], [9.828, 4.337, 11.828], [2.5, 3.834, 16.762], [0.011, 5.112, 18.575], [9.018, 0.764, 13.249], [0.971, 0.415, 15.226], [7.73, 9.0, 16.628], [8.23, 1.067, 19.112], [9.736, 2.409, 19.359], [5.864, 8.022, 18.688], [7.038, 2.75, 18.982], [7.392, 1.886, 13.153], [6.174, 6.386, 12.012], [4.524, 0.185, 17.107], [8.314, 3.488, 13.064], [1.151, 8.174, 17.425], [6.866, 2.788, 16.908]]}, "structure_after_r2SCAN": {"cell_angstrom": [10.5, 10.5, 30.0], "elements": "O O Si O Si O O O O O Si Si O O O O O O O Si O O Si O O O O O Si O O O O Si O Si O Si O O Si O O O Si O O O Si O Si Si Si Si Si O O O O O O O O O Si Si Si Si O Si O Si Hf O O O Hf Hf O O O O O O Hf Hf O O O O O O O O O O O O O O O Hf Hf O O Hf Hf O O Hf Hf O O O Hf O O Hf Hf Hf O Hf O O O O O Hf O O Hf Hf O Hf O O O O Hf Hf O O Hf Hf O O Sn O O Sn O O Sn Te O O Te O Sn O O O Te O O O O Te", "tags": "000100110111100000111011001101010000010101100100101111111100111110000000112212212121222121111221222222112111122221221122112121122211211112121112111111111111111111111111", "positions_angstrom": [[3.497, 2.172, 6.432], [4.709, 10.22, 8.759], [0.591, 2.062, 8.794], [7.373, 2.485, 9.52], [2.102, 1.363, 6.442], [1.678, 7.81, 5.334], [0.83, 2.352, 10.36], [4.537, 4.394, 12.935], [9.574, 1.588, 8.45], [8.852, 0.614, 10.678], [7.16, 4.048, 9.814], [1.854, 6.542, 14.202], [6.007, 4.048, 10.943], [1.025, 2.388, 5.777], [9.637, 4.157, 6.525], [4.038, 8.484, 5.986], [7.383, 0.137, 8.401], [5.687, 0.768, 6.592], [4.89, 8.316, 10.678], [5.175, 5.217, 11.674], [10.294, 6.624, 10.814], [10.448, 8.305, 9.067], [4.523, 1.011, 9.742], [8.557, 4.651, 10.301], [1.365, 6.654, 7.715], [8.922, 6.267, 8.146], [3.138, 7.503, 14.256], [2.335, 7.778, 9.983], [2.509, 8.99, 6.092], [9.402, 7.148, 16.111], [2.26, 10.498, 5.567], [3.028, 1.059, 10.408], [4.19, 7.248, 8.363], [8.236, 1.189, 9.269], [9.948, 6.637, 5.799], [6.011, 10.142, 7.733], [7.526, 5.428, 6.105], [3.899, 7.318, 9.959], [5.747, 3.474, 6.507], [8.643, 6.926, 12.691], [4.978, 2.168, 7.046], [0.689, 7.219, 13.312], [1.324, 6.086, 15.661], [4.911, 2.234, 8.69], [9.001, 5.64, 6.654], [7.042, 8.965, 12.189], [5.216, 6.1, 6.467], [1.629, 1.094, 7.991], [3.101, 3.837, 13.443], [0.963, 3.523, 8.154], [7.38, 7.462, 11.766], [9.355, 7.117, 9.477], [3.693, 9.082, 14.43], [1.887, 1.638, 11.384], [10.086, 7.508, 12.218], [4.045, 5.853, 10.694], [7.954, 7.51, 10.208], [2.504, 2.68, 12.454], [6.573, 4.87, 8.56], [2.074, 9.091, 7.645], [3.309, 9.571, 12.817], [5.478, 0.798, 11.036], [0.813, 0.649, 12.114], [5.26, 9.625, 14.18], [9.734, 0.159, 11.963], [6.244, 4.941, 6.953], [4.938, 7.596, 6.995], [1.471, 7.997, 8.64], [6.199, 8.6, 7.267], [1.042, 6.544, 6.116], [1.518, 5.007, 5.832], [0.704, 3.779, 6.552], [9.572, 8.887, 16.915], [2.505, 3.204, 18.273], [6.396, 7.172, 22.667], [9.896, 4.649, 22.478], [4.622, 7.072, 19.187], [8.146, 6.056, 22.96], [8.142, 9.936, 24.413], [5.888, 5.638, 18.633], [6.396, 4.647, 22.476], [8.196, 5.251, 20.694], [2.896, 7.171, 22.669], [0.762, 3.686, 16.293], [4.645, 6.057, 22.959], [1.144, 0.809, 22.945], [8.149, 7.497, 24.48], [9.764, 8.118, 18.841], [9.895, 1.928, 22.659], [4.674, 10.933, 20.832], [8.034, 8.606, 20.656], [1.051, 0.599, 20.816], [4.617, 5.853, 20.852], [4.643, 9.936, 24.417], [4.646, 7.496, 24.483], [1.113, 5.878, 20.772], [6.393, 9.9, 22.464], [4.644, 4.683, 24.429], [9.896, 7.174, 22.658], [4.643, 2.241, 24.474], [9.896, 9.903, 22.462], [6.396, 8.646, 24.05], [9.982, 5.373, 16.542], [10.221, 10.035, 15.29], [2.896, 9.897, 22.463], [1.221, 7.318, 18.946], [10.062, 4.595, 20.3], [6.703, 10.805, 18.67], [9.894, 10.772, 18.678], [1.144, 6.057, 22.958], [9.896, 8.644, 24.045], [1.146, 4.683, 24.43], [1.145, 2.24, 24.476], [1.382, 1.04, 16.887], [2.896, 8.646, 24.05], [2.895, 1.924, 22.658], [8.184, 0.665, 20.783], [6.285, 4.528, 20.19], [9.896, 3.39, 24.058], [6.395, 3.389, 24.056], [4.599, 3.399, 20.375], [2.789, 9.895, 17.224], [8.144, 4.682, 24.432], [2.454, 10.112, 15.093], [2.894, 4.647, 22.474], [2.88, 5.916, 18.801], [4.669, 8.43, 20.764], [4.644, 0.808, 22.944], [1.141, 7.496, 24.48], [6.395, 1.924, 22.662], [9.792, 9.524, 20.377], [2.936, 4.436, 20.301], [8.145, 2.241, 24.478], [2.985, 9.74, 20.445], [1.186, 8.572, 20.497], [6.726, 2.3, 14.792], [2.668, 0.495, 18.919], [1.144, 9.935, 24.416], [1.056, 1.75, 19.132], [8.145, 0.81, 22.944], [8.146, 1.842, 16.897], [2.156, 5.139, 13.416], [6.364, 9.65, 20.328], [2.895, 3.39, 24.054], [3.104, 8.468, 18.752], [3.129, 3.183, 14.948], [5.181, 9.626, 12.123], [4.178, 8.728, 16.131], [9.922, 9.074, 11.946], [5.962, 9.769, 16.951], [1.297, 3.283, 20.492], [8.221, 4.483, 16.303], [9.88, 4.382, 11.791], [2.538, 4.17, 16.628], [-0.011, 5.557, 18.438], [8.99, 0.877, 13.239], [0.95, 0.858, 15.072], [7.74, 9.405, 16.4], [8.25, 1.535, 18.917], [9.737, 2.875, 19.225], [5.88, 8.5, 18.525], [7.047, 3.2, 18.822], [7.373, 2.0, 13.088], [6.219, 6.374, 12.1], [4.513, 0.568, 16.948], [8.331, 3.563, 12.965], [1.155, 8.582, 17.265], [6.908, 3.216, 16.69]]}, "run_times": ["melt and quench of 2 cells with the learned potential PET-MAD, 64 runs (168 atoms): 2,907 to 5,144 s each on 4 vCPUs (AMD EPYC).", "r²SCAN relaxation, 128 runs (168 atoms): 144 to 926 s each on 16 vCPUs (AMD EPYC, Intel Xeon).", "HSE06 single point, 4 runs (168 atoms): 432 to 620 s each on 16 vCPUs (AMD EPYC)."]}